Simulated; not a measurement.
{"formula": "PdHg", "space_group": "P4/mmm", "property": "optical response and colour of a metal", "method": {"name": "r²SCAN", "program": "dft", "known_error": "In our tests on 21 metals, its reflectance near 633 nm missed the measured one by 4 percentage points in the median, but by 19 to 28 in copper, TiN and AuAl₂, and in an earlier test by 38 in VN."}, "notes": ["The spectrum is that of independent particles, without local fields or spin–orbit coupling. The free electrons' damping isn't calculated, but taken as 0.1 eV. The transitions between bands are smeared by 0.1 eV, and their lifetimes, which would smooth peaks and dips, are left out.", "A reflectance is a flat surface's at normal incidence, and the colour is that of its mirror reflection in daylight. They and ε are means over polarisations. The film is free-standing and has that mean ε, and the sunlight is AM1.5G. The sphere is far smaller than the wavelength, and a value for a range is a mean over photon energy.", "The lowest plasmon is taken as the first energy at which ε₁ rises through zero with an ε₂ under 2, or under 5 if that zero is sharp."], "values": {"unscreened_plasma_energy_of_free_electrons_eV": 6.7, "least_unscreened_plasma_energy_over_polarisations_eV": 5.97, "polarisation_of_plasmon_and_onset": "along c", "lowest_plasmon_eV": null, "interband_onset_eV": null, "reflectance_percent": {"450 nm": 51, "550 nm": 50, "633 nm": 51, "650 nm": 53}, "permittivity_at_633_nm": {"ε1": -2.4, "ε2": 13}, "interband_ε2": {"0.5 eV": 21, "0.75 eV": 16, "1 eV": 15, "1.25 eV": 14, "1.5 eV": 11, "2 eV": 12, "3 eV": 8.4, "5 eV": 7.2}, "plasmonic_quality_−ε1/ε2_at_633_nm": 0.19, "colour_CIELAB": {"L*": 76, "a*": -1, "b*": 0, "C*": 1}, "sunlight_absorbed_by_an_opaque_piece_percent": 37, "daylight_through_a_10_nm_film_percent": 32, "width_of_hyperbolic_range_eV": 0.0, "absorption_of_a_small_sphere_in_water_um2_per_um3": {"400 to 700 nm": 22, "700 to 1350 nm": 6.4}, "mean_interband_ε2_from_800_to_2500_nm": 15}, "structure": {"cell": {"a": 3.049, "c": 3.763}, "sites": [["Pd", "1a", 0, 0, 0], ["Hg", "1d", 0.5, 0.5, 0.5]], "relaxed_in": "r²SCAN", "starting_structure": "a measured one from the Crystallography Open Database"}, "ground_state": {"method": "r²SCAN", "program": "dft", "energy_above_hull_meV_per_atom": 0, "magnetic_order": "none"}, "notes_on_the_results": {"notes": ["The free electrons' plasma energy is 6.70 eV (6.0 across c and 8.0 along c). The plasmon is given for light polarised along c, where the crystal conducts best. That polarisation's ε₁ first rises through zero at 5.14 eV, but with an ε₂ of 5.8 that is too damped to count as a plasmon. That polarisation has no plasmon up to 24 eV.", "Up to 8 eV, the mean ε₂ of the transitions between bands has local peaks of 23 at 0.6 eV and 14 at 2.3 eV. For light polarised along c, the ε₂ of the transitions between bands is already over 1 at 0.3 eV, the lowest energy that is looked at, so no onset is given.", "At 633 nm, depending on the polarisation, it reflects 50% across c and 53% along c, a contrast of 2 points by the unrounded values.", "The absorption of a small sphere of it in water has no strong, clear peak between 0.5 and 5 eV, but rises to 60 μm² per μm³ by 5 eV. The sphere's plasmon needs ε₁ near −3.5 and a small ε₂.", "From 3.08 eV to 4.11 eV, ε₁ is negative for one polarisation and positive for another, and that is the widest of several such stretches. But to count as hyperbolic it has to be larger in size than ε₂ in both, and no such range is 0.05 eV wide. Within that stretch it comes nearest at 3.92 eV, where ε is 2.4 + 9.6i across c and −1.7 + 7.0i along c."]}, "run_times": {"this_property": ["r²SCAN single point with independent-particle optics (2 atoms, 1,568 k-points, 17 empty bands): 3.8 min on 4 vCPUs (AMD EPYC)."]}}